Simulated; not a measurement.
{"formula": "NaLiPuBr6", "space_group": "P-31c", "property": "effective masses", "method": {"name": "r²SCAN+rVV10 without spin–orbit coupling or phonons, as the bare bands' conductivity masses, averaged over each edge's carriers at 300 K", "program": "The DFT code and BoltzTraP2 26.3.1"}, "notes": ["A carrier's mass is the harmonic mean over directions.", "The distance to the next band is the least at one k-point, among the states within 0.1 eV of the edge.", "A density-of-states mass is that of one band with both spins which would hold as many carriers.", "The moments are held in their order, which a real crystal may have lost at 300 K. Another order, even of nearly the same energy, can halve or double a heavy mass.", "In reality an actinide's 5f bands are much changed by spin–orbit coupling and by correlation, which are left out, so the figures for any edge that is made of them are only a rough guide.", "The remaining notes are on the crystal's structure and ground state.", "A partly filled 5f shell has several states in r²SCAN, and a calculation can end in one that is up to 0.1 eV per atom above the lowest, with another gap and another ranking of the magnetic orders.", "r²SCAN puts the filled 5f levels of plutonium too high and the empty ones too low, so the real gap may be much wider than r²SCAN's, as it was by 1.5 to 2 eV in our tests of three dioxides.", "r²SCAN+rVV10 can choose the wrong magnetic order, or give one to a crystal that really has none."], "caution": "Some of these results are doubtful; see the notes after them.", "structure": {"cell": {"a": 6.875, "c": 13.073}, "sites": [["Na", "2b", 0, 0, 0], ["Li", "2c", "1/3", "2/3", 0.25], ["Pu", "2d", "2/3", "1/3", 0.25], ["Br", "12i", -0.0025, 0.3511, 0.6273]], "relaxed_in": "r²SCAN+rVV10", "starting_structure": "a calculated one from the Alexandria database"}, "values": {"electron_mass_mₑ": 14, "electron_masses_by_direction_mₑ": {"in the ab plane": 28, "along c": 6.8}, "electron_density_of_states_mass_mₑ": 6.4, "effective_density_of_conduction_states_at_300_K_per_cm3": 4.1e+20, "conduction_bottom_at": "Γ", "distance_to_the_next_conduction_band_of_its_spin_eV": 0.0, "distance_to_the_conduction_bottom_of_the_other_spin_eV": 1.21, "hole_mass_mₑ": 3.3, "hole_masses_by_direction_mₑ": {"in the ab plane": 7.7, "along c": 1.6}, "hole_density_of_states_mass_mₑ": 3.2, "effective_density_of_valence_states_at_300_K_per_cm3": 1.4e+20, "valence_top_at": "Γ", "distance_to_the_next_valence_band_of_its_spin_eV": 0.03, "distance_to_the_valence_top_of_the_other_spin_eV": 0.41}, "ground_state": {"method": "r²SCAN+rVV10", "program": "dft", "energy_above_hull_meV_per_atom": 4, "magnetic_order": "ferromagnetic", "kind_of_order_is_decided_in_this_method": false}, "notes_on_the_results": {"notes": ["The gap of these bands, 0.89 eV, is well under HSE06's, 1.98, so their edges may be other states than the real ones, or have other shapes.", "The remaining notes are on the crystal's structure and ground state.", "The ground state's moments on plutonium are the spins alone, without the orbital moments that spin–orbit coupling brings. The real moments on plutonium, and their order, may be quite different, or they may vanish.", "The magnetic order is undecided, since the lowest states are too close to rank with confidence.", "The gap depends on the order: in r²SCAN+rVV10 and on the same k-points, another state, with opposed spins and no net moment, has a gap that is 0.11 eV wider."], "on_the_method": {"known_error": "We have no test on magnets or on bands as narrow as its electrons' and holes', whose masses depend strongly on the functional, and whose real carriers often hop as small polarons."}}, "run_times": {"this_property": ["r²SCAN+rVV10 single point with band energies, 5 runs (18 atoms, 96 k-points, spin-polarised): from 75 s (bands at 89 k-points) to 2.6 min (bands at 320 k-points) on 16 vCPUs (Intel Xeon), summing to 8.5 min.", "BoltzTraP2, band interpolation and Boltzmann transport (18 atoms, 15 bands, 182 irreducible k-points): 9 s on 4 vCPUs (Intel Xeon).", "Together these used 2.3 vCPU-hours."]}}